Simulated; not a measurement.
{"material": "amorphous Ti₅₁Si₃₅Ta₁₄ oxide", "nominal_atomic_percent": {"O": 67.43, "Si": 11.4, "Ta": 4.56, "Ti": 16.61}, "how_its_cells_were_made": "The learned potential PET-MAD-S 1.6 cooled 6 melts of about 101 atoms (starting temperature 3500 to 4400 K) at 76 to 97 K/ps, with its pressure corrected to DFT's, to 45% of their starting temperature, and then to 300 K in a few ps. VASP, in r²SCAN+rVV10 without spin, then relaxed each glass's atoms and volume at 0 K. Springs kept the hot anions from pairing. So fast a quench leaves more disorder than a real glass has, and the composition may really crystallise or unmix.", "cell": "Number 6 of 6. One cell's values scatter about the glass's.", "atoms_in_the_cell": {"O": 69, "Si": 11, "Ta": 6, "Ti": 16}, "structure": {"method": "A learned potential's quench, last relaxed in r²SCAN+rVV10 by our DFT code.", "cubic_cell_side_angstrom": 11.159, "positions_angstrom": {"O": [[7.05, 1.53, 10.59], [3.56, 2.29, 3.79], [4.83, 4.23, 2.55], [10.78, 4.35, 8.59], [7.88, 5.41, 5.65], [1.49, 5.58, 0.56], [0.57, 10.34, 1.5], [10.13, 5.45, 1.61], [10.97, 9.71, 9.75], [1.07, 2.58, 5.01], [7.42, 4.83, 2.73], [6.0, 1.95, 4.65], [1.64, 2.21, 8.0], [9.67, 8.92, 5.36], [2.86, 10.56, 2.5], [10.55, 0.51, 4.07], [2.61, 4.05, 9.83], [10.07, 1.28, 10.33], [4.86, 4.36, 11.09], [1.14, 9.64, 4.49], [5.61, 8.53, 8.91], [3.13, 8.27, 9.09], [9.93, 3.21, 3.35], [4.59, 8.69, 3.26], [0.01, 6.99, 9.84], [7.47, 1.38, 2.56], [10.17, 6.45, 4.46], [8.75, 10.45, 0.63], [9.65, 7.97, 0.68], [4.39, 5.61, 8.78], [1.65, 4.8, 6.51], [10.45, 4.4, 5.7], [5.55, 10.59, 2.08], [7.38, 10.77, 4.54], [0.92, 8.48, 7.65], [5.49, 10.9, 10.63], [0.37, 3.35, 11.0], [8.83, 3.13, 0.66], [1.23, 7.32, 5.24], [4.16, 0.15, 8.64], [5.01, 1.99, 1.18], [7.81, 9.86, 9.39], [2.74, 3.4, 1.22], [8.44, 1.84, 5.23], [4.37, 11.07, 4.56], [1.18, 1.64, 2.48], [5.6, 5.76, 4.46], [9.79, 6.45, 7.09], [4.83, 2.84, 8.99], [1.49, 8.16, 0.22], [0.55, 7.55, 2.59], [3.59, 8.05, 6.52], [2.24, 10.74, 6.71], [7.18, 7.85, 4.9], [1.62, 4.81, 3.56], [9.35, 0.15, 8.04], [6.78, 1.1, 7.75], [5.9, 6.71, 6.91], [8.97, 5.03, 10.17], [4.09, 8.95, 0.52], [7.52, 8.79, 2.35], [5.64, 6.62, 1.96], [3.96, 1.83, 6.33], [8.68, 2.78, 8.63], [9.73, 9.26, 2.97], [6.71, 8.22, 11.15], [10.4, 2.14, 6.71], [2.36, 10.31, 10.32], [8.15, 7.31, 9.08]], "Si": [[7.13, 8.44, 9.61], [1.77, 4.09, 0.05], [4.21, 4.22, 9.59], [4.33, 10.28, 3.15], [9.45, 5.69, 5.71], [7.35, 1.2, 4.17], [4.39, 3.48, 1.21], [8.94, 9.13, 1.53], [6.62, 6.46, 5.5], [4.48, 1.52, 4.85], [5.91, 5.35, 2.93]], "Ta": [[5.67, 8.44, 1.6], [9.72, 6.19, 8.97], [0.08, 6.83, 0.98], [9.47, 10.74, 9.89], [9.79, 3.18, 10.19], [1.98, 8.91, 6.21]], "Ti": [[1.29, 8.57, 9.5], [4.23, 9.81, 9.87], [0.85, 11.13, 3.08], [9.0, 4.13, 2.13], [5.8, 1.25, 9.21], [1.93, 2.96, 3.45], [8.59, 1.57, 7.32], [0.54, 3.46, 7.21], [4.52, 7.24, 7.96], [0.89, 5.48, 5.03], [6.44, 0.9, 1.02], [2.19, 9.71, 0.86], [10.35, 2.14, 4.79], [8.22, 9.2, 4.31], [2.92, 1.03, 7.54], [10.96, 8.27, 4.2]]}}, "density": {"method": "The volume that VASP's r²SCAN+rVV10 gave after the learned potential's quench.", "known_error": "It was 4% from the measured density (root mean square) in 45 oxide glasses and dense films.", "g_per_cm3": 3.9}, "thermal_conductivity": {"method": "Calculated by the harmonic theory of Allen and Feldman, in r²SCAN+rVV10 without spin, by our plane-wave PAW DFT code. That relaxed the cell's atoms again at its volume, to 0.003 eV/Å, and found its force constants by perturbation theory, at 500 eV and Γ. They were interpolated to 4×4×4 wavevectors, with the long-ranged forces of the Born charges. A mode's diffusivity sums its couplings to the others by the heat flux, and we gave that sum's delta function a Gaussian's standard deviation of 1.2 meV, which is four spacings of the lower half of the modes. The modes have Bose–Einstein statistics, and the structure is frozen at every temperature. Anharmonicity, the long free paths of sound waves, any electrons' heat and a film's interfaces are left out.", "known_error": "It usually reads low, and it failed its check on films. For about 55 bulk oxide glasses at room temperature, it gave a median 0.8 of the measured value, and 0.65 to 1.1 for eight in ten. About a quarter of those were measured as diffusivities, which we multiplied by our own heat capacities. For 19 oxide and nitride films the median was 0.8 too, but that range was 0.5 to 1.6, and it predicted the changes between one laboratory's films no better than assuming none. In–Zn and In–Ga–Zn oxides read 0.45 to 0.75, and no oxide of Hf or Zr could be checked. Other temperatures are nearly unchecked, and the cold values can be much lower still, as Si₃N₄'s was at 100 K.", "at_300_k_w_per_m_k": 0.774, "along_x_y_and_z_at_300_k_w_per_m_k": [0.746, 0.834, 0.741], "by_temperature_w_per_m_k": {"100 K": 0.383, "150 K": 0.531, "200 K": 0.636, "250 K": 0.715, "300 K": 0.774, "400 K": 0.854, "500 K": 0.903, "600 K": 0.934}}, "dielectric_response": {"method": "Perturbation theory in r²SCAN+rVV10 by our DFT code, on a shifted 2×2×2 mesh, with the ions' part from the harmonic modes at Γ. One soft mode can dominate that part in a cell.", "known_error": "These weren't themselves checked against measurements. In 356 oxide cells both constants were a median 2% above those of a method in VASP, whose static constant erred by about 25% against measured oxides. That one was 1.6 to 1.8 times too high for five of nine films with much La or Zr, and only 0.4 to 0.6 of the four highest measured constants, those of Nb₂O₅, SrTa₂O₆, LaLuO₃ and a bismuth borate.", "electronic_dielectric_constant": 3.7, "static_dielectric_constant": 12.3, "mean_born_charges_e": {"O": -2.21, "Si": 3.81, "Ta": 5.94, "Ti": 4.7}}, "run_times": ["r²SCAN+rVV10 relaxation, perturbation theory with a field and Allen–Feldman sums in our DFT code (102 atoms): 564 s on 16 vCPUs (AMD EPYC)."]}